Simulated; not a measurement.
{"formula": "LaZr3N4", "space_group": "P6_3/mmc", "property": "plasma frequency and Fermi velocity", "method": {"name": "r²SCAN", "program": "The DFT code and BoltzTraP2 26.3.1", "known_error": "In our tests on 28 metals, its plasma frequencies missed the measured ones by 13% in the median and were mostly too high, most of all in the magnets Fe and FeSn, at 1.7 and 2.6 times the measured."}, "notes": ["BoltzTraP2 interpolated the bands from 9747 irreducible k-points. The sums over the Fermi surface are at 300 K, without spin–orbit coupling. The plasma frequency is Drude's, unscreened. All electrons are taken to have one mean free path λ, which isn't calculated. Correlations that make electrons heavier are left out."], "caution": "Some of these results are doubtful; see the notes after them.", "values": {"plasma_frequency_eV": 4.98, "rms_fermi_velocity_1e5_m_per_s": 6.42, "resistivity_times_mean_free_path_1e-16_ohm_m2": 13.6, "lowest_plasma_frequency_eV": 4.83, "highest_plasma_frequency_eV": 5.28, "resistivity_times_mean_free_path_along_best_axis_1e-16_ohm_m2": 12.0, "resistivity_times_mean_free_path_along_worst_axis_1e-16_ohm_m2": 14.6}, "structure": {"cell": {"a": 3.302, "c": 22.468}, "sites": [["La", "2c", "1/3", "2/3", 0.25], ["Zr", "2a", 0, 0, 0], ["Zr", "4f", "1/3", "2/3", 0.6179], ["N", "4e", 0, 0, 0.1709], ["N", "4f", "1/3", "2/3", 0.058]], "relaxed_in": "r²SCAN", "starting_structure": "a calculated one from the Alexandria database"}, "ground_state": {"method": "r²SCAN", "program": "dft", "energy_above_hull_meV_per_atom": 21, "magnetic_order": "none"}, "notes_on_the_results": {"notes": ["The plasma frequency is 4.83 eV in the ab plane and 5.28 along c, with a root mean square of 4.98. On their own k-mesh, these sums have 0.31 states per eV and atom at the Fermi level.", "The resistivity times λ is 14.6 × 10⁻¹⁶ Ω m² in the ab plane and 12.0 along c, with a harmonic mean of 13.6.", "These figures aren't quite converged: between the two densest k-meshes that were used, the lowest, the middle and the highest plasma frequency differ by 0.01, 0.01 and 0.33 eV, and their root mean square by 2%."]}, "run_times": {"this_property": ["r²SCAN single point with band energies, 23 runs (16 atoms, 288 k-points): from 9 s (bands at 48 k-points) to 52 s (bands at 1,276 k-points) on 16 vCPUs (AMD EPYC), summing to 12 min.", "BoltzTraP2, band interpolation and Boltzmann transport, 5 runs (16 atoms, 8 bands): from 7 s (240 irreducible k-points) to 22 s (1,400 irreducible k-points) on 4 vCPUs (AMD EPYC), summing to 64 s.", "BoltzTraP2, band interpolation and Boltzmann transport, 2 runs (16 atoms, 8 bands): 1.8 min (3,829 irreducible k-points) and 12 min (9,747 irreducible k-points) on 32 vCPUs (AMD EPYC).", "Together these used 11 vCPU-hours."]}}